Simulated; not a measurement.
{"formula": "Ag3Zn4Ga2", "space_group": "P3m1", "property": "orbital make-up of the electronic states", "method": {"name": "r²SCAN, with Löwdin's projections of the states", "program": "our DFT code", "known_error": "In our tests on 61 crystals, our DFT code and VASP agreed within 0.05 eV on a centre and 1 point on a share nine times in ten, but another choice of orbitals often changes a share by 10 to 60% of itself, and typically moves a centre by 0.1 eV, or by 0.3 for an early metal's d and 0.7 for a metal's p."}, "notes": ["Our DFT code projects the states on free atoms' orbitals, made orthogonal by Löwdin's method, and our own script averages over energy, so counts and shares are approximate.", "A shell's centre is the mean energy of the middle 80% of its filled states, over all its element's atoms, and its marks are the means around their 10% and 90% points. Its count includes its share of the bonds, so a formally empty shell has one too.", "In our tests against measurement (in arXiv:1505.05245 and arXiv:2007.11150), r²SCAN put the d states of Zn and Cd 1.6 to 3.2 eV too high.", "Energies are from the Fermi level, and states are counted down to −12 eV, or −17 for Zn 3d, Ga 4s and Ga 4p. A shell may have gaps between its marks, so its centre is a mean and needn't be a level. Weight in a distant band can pull a mark far out, and the centre too.", "Densities of states are of both spins, and are converged to about 5%, except beside narrow peaks and in dips. Those at the Fermi level are averaged over about 0.1 eV, so beside a steep edge they take in its tail."], "caution": "Some of these results are doubtful; see the notes after them.", "structure": {"cell": {"a": 2.904, "c": 19.862}, "sites": [["Ag", "1a", 0, 0, 0], ["Ag", "1a", 0, 0, 0.3476], ["Ag", "1b", "1/3", "2/3", 0.6697], ["Zn", "1a", 0, 0, 0.5604], ["Zn", "1a", 0, 0, 0.7786], ["Zn", "1b", "1/3", "2/3", 0.2389], ["Zn", "1b", "1/3", "2/3", 0.4569], ["Ga", "1b", "1/3", "2/3", 0.1138], ["Ga", "1b", "1/3", "2/3", 0.8864]], "relaxed_in": "r²SCAN", "starting_structure": "a calculated one from the Alexandria database"}, "values": {"filled_shells": {"Ag 4d": {"electrons_per_atom": 9.8, "centre_eV": -5.34, "lower_mark_eV": -6.7, "upper_mark_eV": -4.1}, "Zn 3d": {"electrons_per_atom": 10.0, "centre_eV": -7.7, "lower_mark_eV": -8.2, "upper_mark_eV": -7.1}, "Ga 4s": {"electrons_per_atom": 1.3, "centre_eV": -5.95, "lower_mark_eV": -10.2, "upper_mark_eV": -1.2}, "Ga 4p": {"electrons_per_atom": 2.4, "centre_eV": -4.07, "lower_mark_eV": -8.8, "upper_mark_eV": -0.7}}, "states_at_the_fermi_level_per_eV_per_atom": 0.26, "mean_states_per_eV_per_atom_in_ranges_from_the_fermi_level": {"−1.5 to 0 eV": 0.29, "−0.3 to 0 eV": 0.3, "0 to 0.3 eV": 0.22, "0 to 1.5 eV": 0.26}, "shares_at_the_fermi_level_percent": {"Ga 4p": 28, "Ga 4s": 9, "Ag 4d": 6, "Zn 3d": 1, "the rest": 57}, "states_at_the_fermi_level_per_eV_per_atom_of_its_element": {"Ag 4d": 0.043, "Zn 3d": 0.006, "Ga 4s": 0.1, "Ga 4p": 0.32}}, "ground_state": {"method": "r²SCAN", "program": "our DFT code", "energy_above_hull_meV_per_atom": 70, "magnetic_order": "none"}, "notes_on_the_results": {"notes": ["Within 1.5 eV of the Fermi level the density of states, per eV and atom and averaged over about 0.1 eV, is highest (0.32) at −1.40 eV. Within 1.5 eV of the Fermi level it is lowest (0.22) at +0.15 eV.", "The rest of the states lies in shells that aren't named, such as most elements' outer s, or in no orbital, as between the atoms. At the Fermi level it is so large that the named shells are a poor description. Most metals' empty p shells aren't projected on, so their neighbours' counts and shares take in part of that weight."]}, "run_times": {"this_property": ["Our DFT code, r²SCAN single point with density of states (9 atoms, 588 k-points, 2,704-point k-mesh for the density of states): 35 s on 16 vCPUs (AMD EPYC)."]}}